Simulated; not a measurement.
{"formula": "NaZnMoF6", "space_group": "P-31c", "property": "magnetic ground state among collinear orders", "method": {"name": "r²SCAN+U (U = 2.7 eV on Mo)", "program": "dft", "known_error": "On oxides and halides with a U in our tests, it told rightly whether a magnet has a net moment or is an antiferromagnet in 158 of 184, missed measured ordered moments by 0.3 μB on average, and gave an order to 10 of 11 that really have none. Its competing phases and elements may have used any of our builds. Put on one zero, their energies agreed within 0.13 meV per atom in nine of ten, but about one magnetic run in fifty ended in another state."}, "notes": ["The moments are spins alone, and a site's is that within a sphere whose radius is about 0.4 of its atom's shortest bond. That holds only a third to three quarters of a 4d or 5d ion's spin.", "The gap in r²SCAN+U may be too narrow, but a U on Mo or W can also open a gap in a crystal that is really a metal."], "caution": "Some of these results are doubtful; see the notes after them.", "structure": {"cell": {"a": 5.445, "c": 9.375}, "sites": [["Na", "2b", 0, 0, 0], ["Zn", "2c", "1/3", "2/3", 0.25], ["Mo", "2d", "2/3", "1/3", 0.25], ["F", "12i", 0.0045, 0.355, 0.1376]], "relaxed_in": "r²SCAN+U (U = 2.7 eV on Mo)", "starting_structure": "a calculated one from the Alexandria database"}, "values": {"magnetic_order": "antiferromagnetic", "kind_of_order_is_decided_in_this_method": false, "net_moment_μB_per_formula_unit": 0.0, "site_moments_μB": {"Mo": [1.76, -1.76]}, "list_of_orders": [{"order": "the ground state's order (spins opposed in 2/3 of the Mo–Mo pairs at 5.44 Å and 2/3 at 5.64 Å)", "energy_meV_per_magnetic_atom": -0.3}, {"order": "spins opposed in 2/3 of the Mo–Mo pairs at 5.44 Å and half at 5.64 Å", "energy_meV_per_magnetic_atom": -0.3}, {"order": "spins opposed in 2/3 of the Mo–Mo pairs at 5.44 Å and 1/3 at 5.64 Å", "energy_meV_per_magnetic_atom": -0.3}, {"order": "spins opposed in none of the Mo–Mo pairs at 5.44 Å and all at 5.64 Å", "energy_meV_per_magnetic_atom": -0.1}, {"order": "parallel spins", "energy_meV_per_magnetic_atom": 0}]}, "ground_state": {"method": "r²SCAN+U", "program": "dft", "energy_above_hull_meV_per_atom": 15}, "notes_on_the_results": {"notes": ["By their coarse meshes of k-points, the list's energies can be several meV off.", "The lowest orders that were compared lie within 1 meV per magnetic atom of each other, so in this method the crystal would order only below about 10 K, if at all, unless other pairs of spins couple more strongly.", "The magnetic order is undecided, since the lowest states are too close to rank with confidence. One of them has a net moment of 3.0 μB per formula unit, and the values are for another. Spins are opposed in 2/3 of the Mo–Mo pairs at 5.44 Å and in 2/3 at 5.64 Å. The spins form alternating (110) layers, 2.7 Å apart.", "This is the lowest state found from seven collinear starts. The list's distances and energies, per Mo, are from rougher runs with fewer k-points, on the structure relaxed from parallel spins. With the full k-points, and relaxed only where that promised a gain, this state lies 0.3 meV per Mo below parallel spins. Relaxing this order promised next to no gain, so its structure is the one to which the parallel start relaxed. In the rougher runs, an opposed order at −0.3 meV per Mo has a gap in r²SCAN+U that is 0.05 eV wider than parallel spins'. The list leaves out further states, from 0.0 up."]}}